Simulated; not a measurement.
{"formula": "Ba2PbAsP", "space_group": "P2_1/m", "property": "relaxed structure and formation energy", "method": {"name": "r²SCAN+rVV10", "program": "our DFT code"}, "notes": ["A learned potential took the relaxation's first steps, and DFT finished it. No distortion of lower symmetry was looked for, except any that an order of spins or orbitals brings, so the crystal may be unstable against one.", "The values with spin–orbit coupling rest on a further run, with no atom moved. All the others leave it out. In our tests on six compounds, our DFT code and VASP differed by 0.01 eV per atom on average in the coupling's effect on the formation energy.", "The hull is built from a list of measured and predicted phases of these elements, in the same method. Most of those were relaxed by a learned potential and then loosely by DFT, which in a few left the potential's cell as it was.", "Without spin–orbit coupling, which lowers free atoms of Tl, Pb, Bi and Po, the cohesive energy is too high.", "A label such as Ba1 counts that element's sites, in the structure's order.", "The formation energy is relative to bcc Ba, fcc Pb, grey As and black P (measured enthalpies usually start from red P or else from white P, which lies higher).", "Our list of phases has no other structure of this formula, so none was compared.", "Without spin–orbit coupling, the gap in r²SCAN+rVV10 of a compound of Pb, Bi or Po can be far wider than the real one, as it is in PbTe and Bi₂Te₃."], "caution": "Some of these results are doubtful; see the notes after them.", "structure": {"cell": {"a": 9.068, "b": 4.451, "c": 9.159, "beta": 99.89}, "sites": [["Ba", "2e", 0.1526, 0.25, 0.3857], ["Ba", "2e", 0.295, 0.25, 0.9053], ["Pb", "2e", 0.5176, 0.25, 0.3613], ["As", "2e", 0.6366, 0.25, 0.8206], ["P", "2e", 0.806, 0.25, 0.347]], "relaxed_in": "r²SCAN+rVV10", "before_relaxation": {"source": "a calculated one from the Alexandria database", "space_group": "P2_1/m", "cell": {"a": 9.204, "b": 4.503, "c": 9.26, "beta": 100.48}, "sites": [["Ba", "2e", 0.1524, 0.25, 0.3894], ["Ba", "2e", 0.2969, 0.25, 0.9033], ["Pb", "2e", 0.5182, 0.25, 0.3598], ["As", "2e", 0.6361, 0.25, 0.8219], ["P", "2e", 0.8072, 0.25, 0.3473]]}}, "values": {"formation_energy_eV_per_atom": -0.986, "energy_above_hull_meV_per_atom": 59, "cohesive_energy_eV_per_atom": 3.82, "band_gap_eV": 0.44, "gap_is_direct": false, "least_direct_gap_eV": 0.68, "density_g_per_cm3": 5.36, "volume_Å3_per_atom": 36.42, "magnetic_order": "none", "formation_energy_with_spin_orbit_eV_per_atom": -0.972, "band_gap_with_spin_orbit_eV": 0.38, "least_direct_gap_with_spin_orbit_eV": 0.61, "dimensions_of_bonding": 3, "is_polar": false, "nearest_neighbours_Å": {"Pb–P": 2.64, "Pb–As": 2.98, "Ba–P": 3.1}, "neighbours": {"Ba1": "3 P (1 at 3.10 and 2 at 3.28 Å), 1 Pb at 3.36 Å and 2 As at 3.66 Å", "Ba2": "2 P at 3.23 Å and 3 As (1 at 3.32 and 2 at 3.33 Å) [BaP₂As₃ square pyramid]", "Pb": "1 P at 2.64 Å, 2 As at 2.98 Å and 1 Ba at 3.36 Å [PbPAs₂, with angles of 97 and 110°]", "As": "2 Pb at 2.98 Å (97° apart) and 5 Ba (1 at 3.32, 2 at 3.33 and 2 at 3.66 Å)", "P": "1 Pb at 2.64 Å and 5 Ba (1 at 3.10, 2 at 3.23 and 2 at 3.28 Å)"}, "shortest_distances_of_other_pairs_Å": {"Pb–Pb": 3.43}, "lowest_mixture_of_other_formulas": [{"formula": "Ba2PbAs2", "space_group": "Cmc2_1", "share_of_atoms": 0.4, "formation_energy_eV_per_atom": -1.064, "structure_is_by_analogy": true}, {"formula": "Ba3P4", "space_group": "Fdd2", "share_of_atoms": 0.35, "formation_energy_eV_per_atom": -1.186, "structure_is_from": "the Materials Project"}, {"formula": "BaPb3", "space_group": "P4mm", "share_of_atoms": 0.16, "formation_energy_eV_per_atom": -0.504, "structure_is_from": "OQMD"}, {"formula": "Ba5As4", "space_group": "Cmce", "share_of_atoms": 0.09, "formation_energy_eV_per_atom": -1.375, "structure_is_by_analogy": true}], "energy_above_that_mixture_meV_per_atom": 59}, "notes_on_the_results": {"notes": ["With a gap as narrow as this crystal's, r²SCAN+rVV10 can put the wrong valley lowest, as it does in Ge.", "Through its 2 As and 3 P, Ba1 shares edges with 6 Ba and 1 Pb, and corners with 8 Ba (Ba–P/As–Ba 104 to 170°) and 5 Pb. Through its 3 As and 2 P, Ba2 shares edges with 6 Ba and 3 Pb, and corners with 8 Ba (Ba–P/As–Ba 104 to 170°) and 2 Pb. Through its 2 As and 1 P, Pb shares edges with 4 Ba, and corners with 7 Ba and 2 Pb (Pb–As–Pb 97°).", "No moments survive from a start with parallel spins.", "The band gap is indirect, from a point near k = (0.5, 0.07, 0) to a point near k = (0.24, 0, −0.43). The least direct gap lies at the zone-boundary point k = (0.5, 0, −0.5). Here k is in the reciprocal axes of the conventional cell.", "Spin–orbit coupling changes the gap by at most a third, and on average narrows the direct gaps by under a third of the least one, so the bands are taken not to be inverted by it."], "on_the_method": {"known_error": "On compounds with a large volume per atom in our tests, it missed measured formation enthalpies by 0.06 eV per atom and volumes by 1.7% on average. Its competing phases and elements may have used any of our builds. Put on one zero, their energies agreed within 0.13 meV per atom in nine of ten, but about one magnetic run in fifty ended in another state."}}, "run_times": {"relaxation_and_ground_state": ["The learned potential PET-MAD, first guess at the structure, which DFT may not use (10 atoms): 13 s on 4 vCPUs (Intel Xeon).", "Our DFT code, r²SCAN+rVV10 single point, 2 runs (10 atoms): 16 s (36 k-points) and 25 s (30 k-points, spin-polarised) on 4 vCPUs (Intel Xeon).", "Our DFT code, r²SCAN+rVV10 relaxation, 2 runs (10 atoms): 6 s (120 k-points, 2 steps) and 18 s (60 k-points, 8 steps) on 16 vCPUs.", "Our DFT code, r²SCAN+rVV10 single point with band energies, 2 runs (10 atoms, 72 k-points): 7 s (bands at 126 k-points) and 12 s (bands at 41 k-points) on 16 vCPUs.", "Our DFT code, r²SCAN+rVV10 single point with band energies (10 atoms, 72 k-points, bands at 8 k-points): 30 s on 4 vCPUs (Intel Xeon).", "Our DFT code, r²SCAN+rVV10+SOC single point with band energies, 2 runs (10 atoms, 36 k-points): 9 s (with a search for the band edges over many further k-points) and 21 s (bands at 15 k-points) on 16 vCPUs.", "Together these used 25 vCPU-minutes."]}}